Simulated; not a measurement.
{"formula": "Sr6Sn2O", "space_group": "P2_1/c", "property": "elastic stiffness", "method": {"name": "r²SCAN, from the stresses under small strains with the atoms relaxed, at 0 K", "program": "dft", "known_error": "In our tests of r²SCAN on semiconductors and insulators without moments, the bulk modulus was typically 6% from the measured one (167 crystals), and the shear modulus 4%, mostly too high (57). The strained cells have tetrahedra with Blöchl's correction."}, "notes": ["The values leave out spin–orbit coupling."], "caution": "Some of these results are doubtful; see the notes after them.", "structure": {"cell": {"a": 7.499, "b": 7.459, "c": 12.954, "beta": 125.36}, "sites": [["Sr", "4e", 0.1986, 0.2381, 0.4749], ["Sr", "4e", 0.2357, 0.7244, 0.4743], ["Sr", "4e", 0.2921, 0.0028, 0.2428], ["Sn", "4e", 0.2473, 0.0127, 0.7498], ["O", "2a", 0, 0, 0]], "relaxed_in": "r²SCAN", "starting_structure": "a calculated one from the Alexandria database"}, "values": {"bulk_modulus_GPa": null, "shear_modulus_GPa": null, "young_modulus_GPa": null, "poisson_ratio": null, "elastically_stable": null, "elastic_constants_GPa": null, "density_g_per_cm3": 4.38}, "ground_state": {"method": "r²SCAN", "program": "dft", "energy_above_hull_meV_per_atom": 69, "magnetic_order": "none"}, "notes_on_the_results": {"notes": ["A strain of about 1% moves atoms by up to 0.44 Å, too far for the stresses to be taken as linear in it, so there are no reliable elastic constants. The crystal is very soft along that motion, or unstable. Atoms of the site Sr2, counting that element's sites in the structure's order, move furthest, one of them roughly along [110], under the strain ε₂ = −1%, ε₄ = +1.5% (x along a and y in the plane of a and b).", "A linear fit to the stresses all the same gives, in GPa, C₁₁ = 63.1, C₁₂ = 9.9, C₁₃ = 19.0, C₂₂ = 59.5, C₂₃ = 10.0, C₃₃ = 56.6, C₄₄ = 16.9, C₅₅ = 26.5, C₆₆ = 17.7, C₁₅ = −0.3, C₂₅ = 0.1, C₃₅ = 0.0, C₄₆ = −0.2 (atoms relaxed under strains of about 1%, x along a and y in the plane of a and b). Hill's mean of those gives a bulk modulus of 28.5 GPa and a shear modulus of 21.2 GPa. These numbers may be far off, and don't count as results.", "The remaining notes are on the crystal's structure and ground state.", "In r²SCAN, a gap as narrow as this crystal's is often half the real one, or less."]}, "run_times": {"this_property": ["r²SCAN relaxation in a fixed cell for the elastic constants, 8 runs (18 atoms, 486 k-points): from 74 s (4 steps) to 4.4 min (7 steps) on 16 vCPUs (AMD EPYC), summing to 19 min."]}}